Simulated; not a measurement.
{"formula": "C6H4Cl2CuN2", "space_group": "P2_1/c", "property": "relaxed structure and formation energy", "method": {"name": "r²SCAN+rVV10", "program": "dft", "known_error": "On molecular and organic crystals with hydrogen in our tests, none with a Hubbard U, it put 14 formation energies 0.1 eV per atom below their measured enthalpies, and made volumes 5% too small, on average. Its competing phases and elements may have used any of our builds. Put on one zero, their energies agreed within 0.13 meV per atom in nine of ten, but about one magnetic run in fifty ended in another state."}, "notes": ["The hull is built from a list of measured and predicted phases of these elements, in the same method. Most of those were relaxed by a learned potential and then loosely by DFT, which in a few left the potential's cell as it was.", "In our tests the cohesive energies of 22 transition metals missed by 0.4 eV per atom on average, and a compound carries its elements' errors in proportion.", "The formation energy leaves out zero-point energy, which matters with so much hydrogen.", "An organic compound can lie far above the hull and still keep, since its bonds change only over high barriers.", "The groups are judged by their atoms' distances, and leave out bonds to metals.", "A label such as C1 counts that element's sites, in the structure's order.", "The formation energy is relative to fcc Cu, graphite, N₂ molecules, H₂ molecules and Cl₂ molecules.", "Another structure of this formula may hold other molecules, as an isomer does, and then isn't a form of the same compound.", "r²SCAN binds monovalent Cu in halides too weakly against divalent Cu and the metal, by 0.3 to 0.5 eV for each Cu atom in our tests against measurement. So it makes the real CuCl, CuBr and CuI unstable, and halides with less Cu too stable.", "Without a U, the gap in r²SCAN+rVV10 of a compound with moments on an open d shell can be several times too narrow.", "r²SCAN+rVV10 can choose the wrong magnetic order, or give one to a crystal that really has none."], "caution": "Some of these results are doubtful; see the notes after them.", "values": {"formation_energy_eV_per_atom": -0.087, "energy_above_hull_meV_per_atom": 283, "cohesive_energy_eV_per_atom": 4.88, "band_gap_eV": 1.03, "gap_is_direct": false, "least_direct_gap_eV": 1.22, "density_g_per_cm3": 2.03, "volume_Å3_per_atom": 13.03, "magnetic_order": "ferromagnetic", "kind_of_order_is_decided_in_this_method": false, "net_moment_μB_per_formula_unit": 1.0, "covalent_groups_of_non_metals_per_formula_unit": {"C6H4N2": 1}, "dimensions_of_bonding": 1, "is_polar": false, "nearest_neighbours_Å": {"C–H": 1.08, "C–N": 1.16, "C–C": 1.38, "Cu–N": 1.99, "Cu–Cl": 2.26}, "neighbours": {"Cu": "1 N at 1.99 Å and 5 Cl (3 at 2.26 to 2.32, 1 at 2.63 and 1 at 3.15 Å) [CuNCl₅ octahedron, uneven bonds, angles 83 to 99°]", "C1": "1 N at 1.16 Å and 1 C at 1.43 Å (N–C–C 179°)", "C2 and C6": "1 H at 1.08 Å, 1 N at 1.34 Å and 1 C at 1.38 Å (N–C–C 122°)", "C3 and C5": "1 H at 1.08 Å and 2 C at 1.38 to 1.40 Å (C–C–C 118°)", "C4": "3 C (2 at 1.40 and 1 at 1.43 Å)", "N1": "1 C at 1.16 Å", "N2": "2 C at 1.34 Å (120° apart) and 1 Cu at 1.99 Å", "H1, H2, H3 and H4": "1 C at 1.08 Å", "Cl1": "3 Cu (2 at 2.32 and 1 at 3.15 Å, the nearest two 95° apart)", "Cl2": "2 Cu at 2.26 and 2.63 Å (99° apart)"}, "shortest_distances_of_other_pairs_Å": {"Cu–C": 2.9, "Cu–Cu": 3.4}, "lowest_mixture_of_other_formulas": [{"formula": "NH4Cl", "space_group": "P-43m", "share_of_atoms": 0.4, "formation_energy_eV_per_atom": -0.706, "structure_is_from": "the Materials Project"}, {"formula": "C", "share_of_atoms": 0.4}, {"formula": "Cu3Cl4", "space_group": "I-42m", "share_of_atoms": 0.117, "formation_energy_eV_per_atom": -0.725, "structure_is_from": "OQMD"}, {"formula": "N2", "space_group": "P4_2/mnm", "share_of_atoms": 0.067, "formation_energy_eV_per_atom": -0.047, "structure_is_from": "the Materials Project"}, {"formula": "Cu", "share_of_atoms": 0.017}], "energy_above_that_mixture_meV_per_atom": 283}, "measured": ["Measured at 298 K: a = 3.795 Å, b = 27.336 Å, c = 8.361 Å and β = 109.26° (Zhao et al., CrystEngComm, 2017; COD 7227897). The relaxed volume is 4.5% smaller. In the measured cell, the relaxed fractional coordinates put every atom but H within 0.19 Å of its measured place, and every H within 0.30 Å. A measured place of H is often rough, above all where it was found with X-rays, which hardly see H and put it too near the atom that it is bonded to.", "Measured: volume 13.67 Å³/atom (298 K, diffraction).", "Measured: volume 13.65 Å³/atom (298 K, diffraction)."], "structure": {"cell": {"a": 3.722, "b": 26.957, "c": 8.213, "beta": 108.43}, "sites": [["Cu", "4e", 0.1896, 0.0579, 0.0422], ["C", "4e", 0.2109, 0.6927, 0.8222], ["C", "4e", 0.2858, 0.1492, 0.2377], ["C", "4e", 0.2736, 0.6105, 0.9555], ["C", "4e", 0.3539, 0.6612, 0.968], ["C", "4e", 0.4212, 0.181, 0.376], ["C", "4e", 0.4268, 0.5814, 0.0993], ["N", "4e", 0.1001, 0.7185, 0.7046], ["N", "4e", 0.3588, 0.1004, 0.2505], ["H", "4e", 0.1149, 0.1627, 0.1131], ["H", "4e", 0.0982, 0.5942, 0.837], ["H", "4e", 0.3519, 0.22, 0.3622], ["H", "4e", 0.3775, 0.5418, 0.0959], ["Cl", "4e", 0.0482, 0.0018, 0.8166], ["Cl", "4e", 0.4614, 0.6045, 0.581]], "relaxed_in": "r²SCAN+rVV10", "before_relaxation": {"source": "a measured one from the Crystallography Open Database", "space_group": "P2_1/c", "cell": {"a": 3.795, "b": 27.336, "c": 8.361, "beta": 109.26}, "sites": [["Cu", "4e", 0.179, 0.0575, 0.0395], ["C", "4e", 0.2157, 0.6926, 0.8297], ["C", "4e", 0.2648, 0.1526, 0.217], ["C", "4e", 0.28, 0.6097, 0.9669], ["C", "4e", 0.3638, 0.6608, 0.9795], ["C", "4e", 0.4219, 0.1808, 0.3711], ["C", "4e", 0.4387, 0.5833, 0.1187], ["N", "4e", 0.1174, 0.7184, 0.7151], ["N", "4e", 0.3514, 0.1033, 0.2353], ["H", "4e", 0.0869, 0.1686, 0.0957], ["H", "4e", 0.1203, 0.5938, 0.8628], ["H", "4e", 0.3819, 0.2149, 0.3708], ["H", "4e", 0.4063, 0.5507, 0.116], ["Cl", "4e", 0.0442, 0.0017, 0.8214], ["Cl", "4e", 0.4552, 0.6007, 0.5792]]}}, "notes_on_the_results": {"notes": ["DFT reaches this structure both by itself and after a learned potential has taken the relaxation's first steps. No distortion of lower symmetry was looked for, except any that an order of spins or orbitals brings, so the crystal may be unstable against one.", "Another state ties with parallel spins, which are shown by convention.", "Through its 1 N and 5 Cl, Cu shares edges with 4 Cu. That count leaves out C.", "The strongest bonds, judged by their lengths, form chains, and the shortest contact between those is N–H at 2.30 Å. Between atoms other than H it is C–N at 3.28 Å.", "Another structure of this formula, in space group P-1, lies 1 meV per atom below the crystal, which counts as a tie, and has nearly the same volume.", "The magnetic order is undecided, since the lowest states are too close to rank with confidence.", "The gap depends on the order: in r²SCAN+rVV10 and on the same k-points, another state, with opposed spins and no net moment, has a gap that is 0.23 eV wider.", "The band gap is indirect, from Γ to the zone-boundary point k = (0.5, 0.5, −0.5). Both edges of the gap belong to the minority spin. The least direct gap within one spin lies at Γ. Here k is in the reciprocal axes of the conventional cell."]}, "run_times": {"relaxation_and_ground_state": ["The learned potential PET-MAD, first guess at the structure, which DFT may not use (60 atoms): 40 s on 4 vCPUs (AMD EPYC).", "r²SCAN+rVV10 single point, 20 runs: from 12 s (60 atoms, 15 k-points, light settings) to 37 s (120 atoms, 9 k-points, spin-polarised, light settings) on 16 vCPUs (AMD EPYC), summing to 7.6 min.", "r²SCAN+rVV10 relaxation, 6 runs (spin-polarised): from 48 s (60 atoms, 15 k-points, 9 steps) to 2.3 min (60 atoms, 60 k-points, 5 steps) on 16 vCPUs (AMD EPYC), summing to 8.6 min.", "r²SCAN+rVV10 single point with band energies, 2 runs (60 atoms, 60 k-points, spin-polarised): 71 s (bands at 20 k-points) and 1.8 min (bands at 52 k-points) on 16 vCPUs (AMD EPYC).", "Together these used 5.1 vCPU-hours."]}}